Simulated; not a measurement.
{"formula": "Mg4Pt4Si3", "space_group": "C2/c", "property": "electric field gradients and quadrupole couplings", "method": {"name": "r²SCAN", "program": "dft", "known_error": "These runs use's own PAW data, which differ from the ground state's."}, "notes": ["The gradients are for atoms at rest. Vzz is the tensor's principal value of largest size. A coupling is the size of eQVzz/h, for the isotope's tabulated quadrupole moment Q (Stone, IAEA, INDC(NDS)-0833, 2021). A site's number counts its element's sites in the structure's order.", "Spin–orbit coupling is left out, which can move the gradients at and beside Pt. In our tests it moved some heavy elements' by next to nothing, and Bi's in Bi₂Se₃ by over half."], "caution": "Some of these results are doubtful; see the notes after them.", "structure": {"cell": {"a": 19.954, "b": 5.312, "c": 7.392, "beta": 109.28}, "sites": [["Mg", "8f", 0.0678, 0.1396, 0.1737], ["Mg", "8f", 0.1702, 0.3777, 0.908], ["Pt", "8f", 0.0615, 0.3443, 0.526], ["Pt", "8f", 0.2186, 0.1473, 0.3083], ["Si", "4e", 0, 0.6069, 0.25], ["Si", "8f", 0.1678, 0.1343, 0.558]], "relaxed_in": "r²SCAN", "starting_structure": "a guess, made by putting other elements into another crystal's structure, and relaxing or resizing it with learned potentials"}, "values": {"sites": {"Mg1": {"Vzz_1e21_V_per_m2": 1.47, "asymmetry": 0.55, "isotope": "25Mg", "quadrupole_coupling_size_MHz": 7.09, "highest_NQR_line_MHz": 2.02}, "Mg2": {"Vzz_1e21_V_per_m2": -0.65, "asymmetry": 0.93, "isotope": "25Mg", "quadrupole_coupling_size_MHz": 3.13, "highest_NQR_line_MHz": 0.837}, "Pt1": {"Vzz_1e21_V_per_m2": 25.6, "asymmetry": 0.42, "Vzz_axis": "at 85° to its shortest bond (to Si)"}, "Pt2": {"Vzz_1e21_V_per_m2": -14.6, "asymmetry": 0.78, "Vzz_axis": "at 22° to its shortest bond (to Si)"}, "Si1": {"Vzz_1e21_V_per_m2": -4.22, "asymmetry": 0.23}, "Si2": {"Vzz_1e21_V_per_m2": 3.18, "asymmetry": 0.84}}}, "ground_state": {"method": "r²SCAN", "program": "dft", "energy_above_hull_meV_per_atom": 0, "magnetic_order": "none"}, "notes_on_the_results": {"notes": ["By Löwdin's projections in the DFT code, Pt1's d orbitals hold 9.18 electrons, and dxy + dx²−y² − (dxz + dyz)/2 − dz² is −0.23, with z along the axis of Vzz; Pt2's d orbitals hold 9.17 electrons, and dxy + dx²−y² − (dxz + dyz)/2 − dz² is +0.18, with z along the axis of Vzz. These counts move charge from anions to cations, so they compare only between sites with like neighbours, and to about 0.03 electron. A positive imbalance makes Vzz more positive, but uneven p orbitals, which aren't counted, often outweigh it.", "The gradient at Pt1 and Pt2 is what is left of large parts that cancel.", "At Mg1, Mg2, Si1 and Si2, a coarser mesh of k-points may change the gradient by up to a quarter, or by 0.04 × 10²¹ V/m² where it is small.", "We haven't compared a gradient at Pt1 and Pt2 with measurement, so the known error doesn't cover it.", "Where the asymmetry is near 1, Vzz's sign and axis say little."]}, "run_times": {"this_property": ["r²SCAN single point with electric field gradients (22 atoms, 560 k-points): 75 s on 16 vCPUs (Intel Xeon).", "r²SCAN single point with electric field gradients on a coarser k-mesh as a check (22 atoms, 240 k-points): 57 s on 4 vCPUs (Intel Xeon).", "r²SCAN single point (22 atoms, 240 k-points): 28 s on 16 vCPUs (AMD EPYC).", "Together these used 31 vCPU-minutes."]}}